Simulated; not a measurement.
{"formula": "K3BiNp2Se6", "space_group": "C2/m", "property": "refractive index and optical absorption", "method": {"name": "r²SCAN+rVV10 by independent particles, moved to HSE06's gap, without excitons, local fields, phonons or spin–orbit coupling", "program": "dft", "known_error": "In our test on PbTe, whose gap spin–orbit coupling nearly closes, this method falsely made it a solar cell of 28% efficiency."}, "notes": ["In a magnet one shift for all transitions is crude, and those within an ion's own shell, which colour many such crystals, are missing. With Bi and Np, spin–orbit coupling could lower the edge by anything from almost nothing to about 1.2 eV, and no value from this spectrum is corrected for that. If p, d or f levels of Bi and Np form a band edge, spin–orbit coupling mixes them, which can brighten a weak or forbidden transition, though not one that parity forbids, and can shrink the spread between polarisations. r²SCAN+rVV10 misplaces the f levels of Np, so the transitions from or to them are unreliable.", "Spin–orbit coupling, which is left out, splits a partly filled f shell, and may change the gap and this spectrum markedly.", "The onsets share the error of HSE06's gap. We have no test on such magnets, and in our tests on four magnetic dioxides of actinides HSE06 missed the measured gap by 0.3 eV on average.", "The remaining notes are on the crystal's structure and ground state.", "A partly filled 5f shell has several states in r²SCAN, and a calculation can end in one that is up to 0.1 eV per atom above the lowest, with another gap and another ranking of the magnetic orders.", "The ground state's moments on neptunium are the spins alone, without the orbital moments that spin–orbit coupling brings. The real moments on neptunium, and their order, may be quite different, or they may vanish.", "r²SCAN puts the filled 5f levels of neptunium too high and the empty ones too low, so the real gap may be much wider than r²SCAN's.", "The ground state's band edges weren't searched for again with spin–orbit coupling, so its gap with that may be too wide. The ground state's two gaps alone don't show whether spin–orbit coupling has inverted the bands.", "With spin–orbit coupling a gap in r²SCAN+rVV10 is usually too narrow, unless the bands are inverted, so it needn't be nearer the real one than the gap without.", "r²SCAN+rVV10 can choose the wrong magnetic order, or give one to a crystal that really has none."], "caution": "Some of these results are doubtful; see the notes after them.", "structure": {"cell": {"a": 7.474, "b": 12.863, "c": 7.944, "beta": 108.02}, "sites": [["K", "2a", 0, 0, 0], ["K", "4g", 0, 0.3354, 0], ["Bi", "2d", 0, 0.5, 0.5], ["Np", "4h", 0, 0.168, 0.5], ["Se", "4i", 0.2374, 0, 0.7127], ["Se", "8j", 0.2389, 0.3329, 0.7141]], "relaxed_in": "r²SCAN+rVV10", "starting_structure": "a calculated one from the Alexandria database"}, "values": {"refractive_index_at_long_wavelengths": 2.44, "electronic_permittivity": 5.96, "refractive_index_at_589_nm": 2.66, "refractive_index_at_589_nm_by_polarisation": {"nearly perpendicular to the ab plane": 2.42, "along b": 2.68, "at 4° from a": 2.89}, "birefringence_at_long_wavelengths": 0.269, "birefringence_at_589_nm": 0.474, "abbe_number": null, "onset_of_direct_absorption_at_1_per_μm_eV": 2.5, "onset_above_band_gap_eV": 0.05, "onset_of_direct_absorption_at_10_per_μm_eV": 2.89, "direct_absorption_at_589_nm_per_μm": 0, "efficiency_of_an_ideal_solar_cell_0.5_μm_thick_by_direct_absorption_percent": 12.2}, "ground_state": {"method": "r²SCAN+rVV10", "program": "dft", "energy_above_hull_meV_per_atom": 0, "magnetic_order": "antiferromagnetic", "kind_of_order_is_decided_in_this_method": false}, "notes_on_the_results": {"notes": ["Spin–orbit coupling takes much of r²SCAN+rVV10's gap, so this spectrum, which lacks it, may be far from the real one.", "Every transition is moved up by 1.00 eV, which makes the least direct gap 2.50 eV, as in HSE06. The band gap in HSE06 is 2.46 eV, and without phonons nothing is absorbed between the two.", "The transition across r²SCAN+rVV10's least direct gap is weak: its Kane energy 2|p|²/m is 0.36 eV, as a mean over polarisations. That is summed over the 2 transitions within about 0.03 eV of the lowest. The first transition at that point whose mean Kane energy is 1 eV or more lies 1.78 eV higher.", "Some polarisation reaches 1 per μm at 2.50 eV, and at 2.70 eV all of them do, a spread of 0.20 eV. The first polarisation lies along a and the last perpendicular to the ab plane, 89° apart.", "Up to 10 eV, the mean ε₂, smoothed by 0.1 eV, has peaks of 2.7 at 3.2 eV, 14 at 4.9 eV and 5.7 at 8.6 eV.", "The mean index rises by 0.4091 from 656 to 486 nm, for an Abbe number of 4.1, which doesn't count, since the crystal absorbs at or near those wavelengths.", "The mean indices, the absorption, its onsets and the efficiency are from n and k averaged over the three principal polarisations, whose permittivities are the eigenvalues of the complex tensor. The electronic permittivity is the mean of those eigenvalues in the static limit, and so needn't be the mean index squared.", "Sunlight (AM1.5G) offers 6.7 mA/cm² above the band gap of 2.46 eV, of which a film 500 nm thick on a mirror, with no reflection at its front, absorbs 6.1. With only the radiative loss of a perfect absorber with that gap, a film's efficiency would be 12.2%.", "The remaining notes are on the crystal's structure and ground state.", "A run with spin–orbit coupling can settle in several states, so it was started both afresh and from the saved density of a run without the coupling. The start from the density gives the values with the coupling, since it ended 184 meV per Np atom below the fresh start, which had a gap of 0.44 eV. These starts can't rule out a still lower state. Each run that read the density was on the DFT code, and its time includes a repeat of the run that saved it.", "Its orders lie further apart than couplings of spins could put them, mostly by their fillings of the 5f orbitals, so the order is in doubt."]}, "run_times": {"this_property": ["HSE06 single point with band energies, 2 runs (24 atoms, 12 k-points, bands at 9 k-points, spin-polarised): 22 to 42 min each on 32 vCPUs (Intel Xeon).", "PBEsol+U single point, 2 runs (24 atoms, 4 k-points, spin-polarised): 43 s to 11 min each on 4 vCPUs (Intel Xeon).", "PBEsol+U search for the lowest filling of the orbitals (24 atoms, 4 k-points, spin-polarised, light settings): 12 min on 4 vCPUs (Intel Xeon).", "r²SCAN+rVV10 single point with independent-particle optics (24 atoms, 60 k-points, 175 empty bands, k·p interpolation between the k-points, spin-polarised): 58 min on 32 vCPUs (Intel Xeon).", "r²SCAN+rVV10 single point with independent-particle optics (24 atoms, 60 k-points, 1 k-point for the optics, 93 empty bands, spin-polarised): 24 min on 16 vCPUs (Intel Xeon).", "Together these used 73 vCPU-hours."]}}